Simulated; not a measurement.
{"series": "Selective deposition: HfCp₂Cl₂ [dichlorobis(cyclopentadienyl)hafnium], after each inhibitor, on two surfaces. The first is bare Cu(111), and the second is amorphous HfO₂ with 6.7 OH per nm²", "what_changes": "the inhibitor", "about": "These values are gathered from the members' own records, and the series may have further members that aren't given here. A pair of members is compared in the methods that have both. The methods disagree on it if two put it in opposite orders, each by more than any stated margin, and it's otherwise too close to tell if one is within that margin. Signs are counted likewise. A percentage is null where the mean size is within the margin. Agreement between methods doesn't show that they're right.", "quantities": [{"quantity": "the inhibitor's binding energy on the first clean surface less that on the second, in eV, which is negative where the first binds it more strongly", "methods_and_checks": ["Plane-wave PAW DFT, on periodic slabs. Learned potentials quenched any glass and proposed the poses and paths, and r²SCAN+rVV10 refined the lowest, so it gives the structures, bond lengths and charges. The other functionals' energies are single points on those structures, with hybrids only where the slab has a gap. A lower pose or path may exist, and only a few sorts of first reaction were searched. This method's transition states missed our check against measurements: r²SCAN+rVV10 put 18 of 19, mostly of small molecules on silicon and metals, lower against the gas than experiments do, and was off by 0.38 eV on average (76% of their mean size, or 3.7 decades in a rate at 250 °C), and rev-vdW-DF2 by 0.30 eV (59%). A second check judged r²SCAN+rVV10's mean errors by pass marks that we fixed beforehand. Its measurements are mostly of small molecules, and its desorptions mostly of weakly bound ones, near 200 K. The 55 free-energy barriers to desorption from metals were 22% off, mostly too high, which passes, but is no better than guessing one value for all (rev-vdW-DF2 was 30% off, mostly too low, and misses). Without Au and Ag r²SCAN+rVV10's error is 32%, which would miss. The 31 on bare oxides and graphite were 18% off, which passes (rev-vdW-DF2 was 29% off, and misses). The 20 prefactors of desorption were 1.5 decades off, mostly too high, which only just passes, but is no better than guessing one value for all. The 16 free-energy barriers to a first reaction on metals were 26% off, mostly too low, which misses (rev-vdW-DF2 was 26% off, mostly too low, and misses). The 14 free-energy barriers to a layer's decomposition on metals were 51% off, mostly too high, which misses, and is no better than guessing one value for all (rev-vdW-DF2 was 50% off, and misses). The worst was four times too high, in a perfect layer that left its fragments no free site, and 3 more layers gave no value. The 10 chances that a precursor reacts at a collision were 4.2 decades off, too high in 8, which misses, and is no better than guessing one value for all (rev-vdW-DF2 was 4.0 decades off, too high in 8, and misses). About half of those references are our estimates from the dose that saturates a face, whereas the calculation is for its best site. The 12 chances that H₂ or CH₄ reacts at a collision with a metal were 1.6 decades off, too high in 12, which passes (rev-vdW-DF2 was 1.0 decades off, too high in 10, and passes). The 43 full layers' densities were 27% off, which misses. On metals the outcome was right for 42 of 43 molecules that react on heating, and 18 of 27 that leave whole, which misses. Another 5 of its slowest cases hadn't ended. No rate was checked for a precursor of Mo, Ru or Hf, on a native oxide, or for any precursor on a layer. These are calculated steps on ideal slabs, and no forecast of whether or where a film grows, even where the methods agree. A rule that we built on such steps called 22 of 50 published cases of selective deposition rightly (44%), where always saying “no selectivity” gets 25."], "members": [{"member": "AcOH [acetic acid]", "r²SCAN+rVV10": 0.66, "rev-vdW-DF2": 0.67, "optB88-vdW": 0.76}, {"member": "BuSH [butanethiol]", "r²SCAN+rVV10": -0.04, "rev-vdW-DF2": 0.04, "optB88-vdW": 0.17}, {"member": "Hacac [acetylacetone (enol)]", "r²SCAN+rVV10": 0.6, "rev-vdW-DF2": 0.63, "optB88-vdW": 0.77}, {"member": "SiMe₂(NMe₂)₂ [bis(dimethylamino)dimethylsilane]", "r²SCAN+rVV10": 0.08, "rev-vdW-DF2": 0.18, "optB88-vdW": 0.33}, {"member": "SiMe₃(NMe₂) [(dimethylamino)trimethylsilane]", "r²SCAN+rVV10": 0.24, "rev-vdW-DF2": 0.23, "optB88-vdW": 0.37}, {"member": "aniline", "r²SCAN+rVV10": 0.22, "rev-vdW-DF2": 0.32, "optB88-vdW": 0.46}], "agreement": {"margin": 0.05, "all methods": {"on_each_member's_sign": {"agree": 5, "disagree": 0, "too_close_to_tell": 1}, "on_each_pair's_order": {"agree": 12, "disagree": 0, "too_close_to_tell": 3}}, "rev-vdW-DF2 against r²SCAN+rVV10": {"on_each_member's_sign": {"agree": 5, "disagree": 0, "too_close_to_tell": 1}, "on_each_pair's_order": {"agree": 12, "disagree": 0, "too_close_to_tell": 3}, "mean_difference": 0.0517, "mean_absolute_difference_as_percent_of_the_mean_size": 17.9, "mean_absolute_difference_in_changes_between_members_as_percent_of_their_mean_size": 17.1}, "optB88-vdW against r²SCAN+rVV10": {"on_each_member's_sign": {"agree": 5, "disagree": 0, "too_close_to_tell": 1}, "on_each_pair's_order": {"agree": 12, "disagree": 0, "too_close_to_tell": 3}, "mean_difference": 0.183, "mean_absolute_difference_as_percent_of_the_mean_size": 59.8, "mean_absolute_difference_in_changes_between_members_as_percent_of_their_mean_size": 22.0}}}]}